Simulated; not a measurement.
{"formula": "La8MgCo4", "space_group": "C2/m", "property": "orbital make-up of the electronic states", "method": {"name": "r²SCAN, with Löwdin's projections of the states", "program": "our DFT code", "known_error": "In our tests on 61 crystals, our DFT code and VASP agreed within 0.05 eV on a centre and 1 point on a share nine times in ten, but another choice of orbitals often changes a share by 10 to 60% of itself, and typically moves a centre by 0.1 eV, or by 0.3 for an early metal's d and 0.7 for a metal's p."}, "notes": ["Our DFT code projects the states on free atoms' orbitals, made orthogonal by Löwdin's method, and our own script averages over energy, so counts and shares are approximate.", "A shell's centre is the mean energy of the middle 80% of its filled states, over all its element's atoms, and its marks are the means around their 10% and 90% points. Its count includes its share of the bonds, so a formally empty shell has one too.", "Energies are from the Fermi level, and states are counted down to −12 eV, or −17 for La 5d. A shell may have gaps between its marks, so its centre is a mean and needn't be a level. Weight in a distant band can pull a mark far out, and the centre too.", "Densities of states are of both spins, and are converged to about 5%, except beside narrow peaks and in dips. Those at the Fermi level are averaged over about 0.1 eV, so beside a steep edge they take in its tail.", "The rest of the states lies in shells that aren't named, such as most elements' outer s, or in no orbital, as between the atoms. Most metals' empty p shells aren't projected on, so their neighbours' counts and shares take in part of that weight.", "The d shell of La is wide enough to take in part of the neighbours' states, so its weight in the filled states and at the Fermi level can be too high.", "The f shell of La is empty in the free atom, so its count is mixed in from other states, and its weight in the filled states and at the Fermi level depends much on the projection.", "The remaining notes are on the crystal's structure and ground state.", "r²SCAN puts the magnetic metals Cr, Fe and Co too low in energy beside many of their compounds, so one that has been made can seem unstable, most of all where that element is among its competing phases."], "structure": {"cell": {"a": 19.341, "b": 4.104, "c": 13.374, "beta": 132.91}, "sites": [["La", "4i", 0.0497, 0, 0.7364], ["La", "4i", 0.2977, 0, 0.93], ["La", "4i", 0.3525, 0, 0.6717], ["La", "4i", 0.3549, 0, 0.407], ["Mg", "2a", 0, 0, 0], ["Co", "4i", 0.1446, 0, 0.4651], ["Co", "4i", 0.337, 0, 0.1824]], "relaxed_in": "r²SCAN", "starting_structure": "a calculated one from the Alexandria database"}, "values": {"filled_shells": {"La 5d": {"electrons_per_atom": 2.3, "centre_eV": -1.66, "lower_mark_eV": -2.7, "upper_mark_eV": -0.3}, "La 4f": {"electrons_per_atom": 0.2, "centre_eV": -1.44, "lower_mark_eV": -2.3, "upper_mark_eV": -0.3}, "Co 3d": {"electrons_per_atom": 8.0, "centre_eV": -1.71, "lower_mark_eV": -2.3, "upper_mark_eV": -1.2}}, "states_at_the_fermi_level_per_eV_per_atom": 0.81, "mean_states_per_eV_per_atom_in_ranges_from_the_fermi_level": {"−1.5 to 0 eV": 1.07, "−0.3 to 0 eV": 0.71, "0 to 0.3 eV": 1.01, "0 to 1.5 eV": 1.33}, "shares_at_the_fermi_level_percent": {"La 5d": 64, "Co 3d": 10, "La 4f": 6, "the rest": 20}, "states_at_the_fermi_level_per_eV_per_atom_of_its_element": {"La 5d": 0.85, "La 4f": 0.081, "Co 3d": 0.25}}, "ground_state": {"method": "r²SCAN", "program": "our DFT code", "energy_above_hull_meV_per_atom": 105, "magnetic_order": "none"}, "notes_on_the_results": {"notes": ["Within 1.5 eV of the Fermi level the density of states, per eV and atom and averaged over about 0.1 eV, is highest (3.67) at the lower end of that range. Within 1.5 eV of the Fermi level it is lowest (0.51) at −0.60 eV."]}, "run_times": {"this_property": ["Our DFT code, r²SCAN single point with density of states (13 atoms, 9×9×9 k-mesh, 17×17×17 k-mesh for the density of states): 6.3 min on 16 vCPUs (AMD EPYC)."]}}